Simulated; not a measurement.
{"formula": "Ti3Au4In", "space_group": "P4/mmm", "property": "magnetocrystalline anisotropy and orbital moments", "method": {"name": "r²SCAN with spin–orbit coupling, in the projected form, by second variation, summed by tetrahedra", "program": "dft", "known_error": "On 20 ferromagnetic metals in our tests, given their measured structures and orders, it had the measured easy direction for 16 and the anisotropy constant within a factor of two for 10, but another order can reverse its sign. r²SCAN has no unique form for spins that can tilt. On 60 random magnets with small cells, in the DFT code but with smearing, older PAW data and coarser k-meshes, the spin–orbit part in its multicollinear form, which we trust less, differed from the projected form's by a median of 21%, and had the other sign for 6. In the projected form, second variation came within 10% of self-consistent runs for 56 of the 58 of those that had both."}, "notes": ["With so heavy an element, second variation can be a third off a self-consistent result.", "The anisotropy is for 0 K, and includes the dipolar energy. We haven't tested the orbital moments against measurements.", "An element's sites are numbered as they come in the structure.", "The remaining notes are on the crystal's structure and ground state.", "r²SCAN can give a metal moments that are too large, or that the real one lacks, and can choose the wrong order."], "values": {"anisotropy_constant_MJ_per_m3": -1.24, "anisotropy_energy_meV_per_magnetic_atom": -0.36, "easy_plane_at_right_angles_to": "c", "direction_is_clear_of_the_k_point_error": true, "field_that_turns_it_out_of_the_plane_T": 10, "spin_magnetisation_T": 0.3, "orbital_moments_μB": {"spins along c": {"Ti1": 0.014, "Ti2": -0.039, "Ti3": 0.014, "Au": 0.005, "In": 0.001}, "spins along [110]": {"Ti1": 0.02, "Ti2": -0.039, "Ti3": 0.024, "Au": -0.001, "In": -0.004}}}, "structure": {"cell": {"a": 4.296, "c": 7.639}, "sites": [["Ti", "1a", 0, 0, 0], ["Ti", "1b", 0, 0, 0.5], ["Ti", "1c", 0.5, 0.5, 0], ["Au", "4i", 0, 0.5, 0.2417], ["In", "1d", 0.5, 0.5, 0.5]], "relaxed_in": "r²SCAN", "starting_structure": "a calculated one from the Alexandria database"}, "ground_state": {"method": "r²SCAN", "program": "dft", "energy_above_hull_meV_per_atom": 62, "magnetic_order": "ferromagnetic"}, "notes_on_the_results": {"notes": ["Spin–orbit coupling is added to the collinear state by second variation. In r²SCAN the spin moments within atomic spheres are Ti1 1.12, Ti2 0.98, Ti3 0.65, Au 0.05 μB.", "The spins lie in the plane at right angles to c. Along c they cost 0.363 meV per magnetic atom more, so K = −1.24 MJ/m³, to within about 0.22 from the k-points and how they are summed.", "In meV per magnetic atom, the energy along [110] less that along c is made of −0.233 from spin–orbit coupling in second variation with smearing, −0.128 from removing the smearing and −0.003 from the dipolar fields between the atoms (without a sample's shape). Half the change in each element's spin–orbit energy is Ti +0.030, Au −0.229, In +0.051. That splits what two elements cause together equally between them, and would add up to the first part if second order were exact. Here the shares add up to −0.147, which is far from it, so they are at best a rough guide to which element causes the anisotropy.", "Orbital moments are means over a site's atoms, projected on orthogonalised (Löwdin) atomic orbitals, in second variation, and positive where parallel to the atom's spin.", "As a magnet it has no easy axis, and so no magnetic hardness.", "The dipolar part is summed over the spin density of the run without spin–orbit coupling. It leaves out each atom's field on itself, taking an atom to be all the points that lie nearest to it.", "In its projected form, r²SCAN sees the spin density only along the direction that is being tested, so a tilt of the spins away from that direction has no exchange field.", "The finest k-mesh has 10,935 points. The directions' energies are summed on it by tetrahedra, which have no smearing but converge more slowly with the k-mesh. The density, the spin and orbital moments and the elements' shares have a Gaussian smearing of 0.1 eV. The PAW data and the cutoff, of 462 eV, are the defaults of the DFT code."]}, "run_times": {"this_property": ["r²SCAN single point (8 atoms, 405 k-points, spin-polarised): 23 s on 4 vCPUs (Intel Xeon).", "NumPy and SciPy, dipolar sum over the spin density: 5 s on 4 vCPUs (Intel Xeon).", "r²SCAN single point with force-theorem magnetic anisotropy, continued from the converged state, 2 runs (8 atoms, 405 k-points, spin-polarised): 3.4 min (3,240-point k-mesh for the non-self-consistent bands) and 8.1 min (10,935-point k-mesh for the non-self-consistent bands) on 4 vCPUs (Intel Xeon).", "Together these used 48 vCPU-minutes."]}}